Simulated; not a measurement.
{"formula": "Rb3W2Cl9", "space_group": "P6_3/mmc", "property": "surface energy and band edges", "of": {"face": "(1 0 -1 1)", "termination": "Cl, with Rb at 0.97 Å beneath it as cut"}, "method": {"name": "r²SCAN+U+rVV10 (U = 3 eV on W) on a slab, with HSE06 for the band edges that are marked so", "program": "dft", "known_error": "Magnets with a gap are untested, and on ten faces of other crystals ionisation energies were on average 0.8 eV too low in r²SCAN and 0.4 eV off in HSE06, and up to 1.7 and 1.1 too low. No slab in those tests had a U."}, "notes": ["The slab was started in the crystal's magnetic order, and no other was tried at the face.", "The band edges are the crystal's own, and leave out the face's states in the gap.", "The moments are sizes, for each element's outermost atoms, however deep those lie. Each is within a sphere whose radius is about 0.4 of its atom's shortest bond, so a change in that bond at the face changes the value by that alone.", "The cut isn't flat, but goes round some atoms.", "The cut breaks 19.8 Rb–Cl (3.51 to 3.76 Å) bonds per nm², for the two new faces together.", "With a U, the d or f electrons at a face may have several states, and no other was sought.", "The slab is bare and stoichiometric. A learned potential (PET-OMat) chose its cut and starting positions, from which r²SCAN+U+rVV10 relaxed it, with its middle held. A reconstruction may have been missed.", "The remaining notes are on the crystal's structure and ground state.", "The magnetic orders were compared without spin–orbit coupling, which is strong on W, and can change which is lowest.", "r²SCAN+U+rVV10 can choose the wrong magnetic order, or give one to a crystal that really has none."], "caution": "Some of these results are doubtful; see the notes after them.", "structure": {"cell": {"a": 7.056, "c": 17.546}, "sites": [["Rb", "2b", 0, 0, 0.25], ["Rb", "4f", "1/3", "2/3", 0.0697], ["W", "4f", "1/3", "2/3", 0.6651], ["Cl", "6h", 0.4993, 0.9986, 0.25], ["Cl", "12k", 0.1698, 0.3396, 0.5888]], "relaxed_in": "r²SCAN+U+rVV10 (U = 3 eV on W)", "starting_structure": "a calculated one from the Materials Cloud three-dimensional crystals database, as copied in the data set Massive Atomic Diversity", "slab": {"atoms": 168, "thickness_A": 17.3, "surface_cell": {"a": 14.11, "b": 18.91, "gamma": 79.2}}}, "values": {"surface_energy_J_per_m2": 0.25, "ionisation_energy_eV": 5.82, "electron_affinity_eV": 1.96, "ionisation_energy_hse06_eV": 5.34, "electron_affinity_hse06_eV": 2.24, "gap_at_face_eV": 3.3, "filled_surface_states_above_valence_top_eV": 0.32, "empty_surface_states_below_conduction_bottom_eV": 0.24, "tensile_surface_stress_averaged_over_directions_N_per_m": -0.1, "outer_atoms_move_out_from_slab_middle_A": {"Cl": -0.03}, "moment_within_spheres_of_topmost_atoms_μB": {"W": 1.77}, "their_moment_within_spheres_in_the_crystal_μB": {"W": 1.76}}, "ground_state": {"method": "r²SCAN+U+rVV10", "program": "dft", "energy_above_hull_meV_per_atom": 0, "magnetic_order": "antiferromagnetic"}, "notes_on_the_results": {"notes": ["Those differ slightly, which adds to the error of any difference between the runs, and can by itself fail a check.", "The values leave out spin–orbit coupling, which takes the crystal's gap from 3.85 to 3.68 eV, and can move both band edges.", "The remaining notes are on the crystal's structure and ground state.", "The crystal's relaxation began in space group P6_3/m with 28 atoms in the primitive cell, and ended within 0.03 Å of the higher symmetry of space group P6_3/mmc.", "The lowest calculated mixture of competing phases rests on the fitted energy of W, with which that metal's compounds are usually off by 0.1 eV for each of its atoms, and seldom by over 0.3. Alloys and other metal-rich compounds of W are left out in r²SCAN+U+rVV10, and one of them might lower the mixture.", "A U works against bonds between atoms of Mo or W, and favours moments in their place. In this crystal, atoms of Mo or W have moments, and their polyhedra share edges or faces. Not all such neighbours really bond. But if these do, their moments, their couplings and the gap may be false, and a form with shorter bonds may be more stable.", "The ground state's band edges weren't searched for again with spin–orbit coupling, so its gap with that may be too wide.", "The gap in r²SCAN+U+rVV10 may be too narrow, but a U on Mo or W can also open a gap in a crystal that is really a metal."]}, "run_times": {"this_property": ["The learned potential PET-OMat, first guess at the structure, which DFT may not use (56 atoms): 14 s on 4 vCPUs (AMD EPYC).", "The learned potential PET-OMat, screening and relaxations of candidate slabs, 5 runs: from 10 s (at most 96 atoms) to 13 min (at most 200 atoms, 7 faces) on 16 vCPUs (AMD EPYC), summing to 23 min.", "r²SCAN+U+rVV10 relaxation in a fixed cell, 6 runs (spin-polarised, cell with vacuum): from 67 s (56 atoms, 6 k-points, 6 steps) to 7.9 min (168 atoms, 2 k-points, 5 steps) on 16 vCPUs (AMD EPYC), summing to 18 min.", "r²SCAN+U+rVV10 single point, 12 runs (spin-polarised): from 20 s (56 atoms, 2 k-points, cell with vacuum) to 5.8 min (168 atoms, 4 k-points, cell with vacuum) on 16 vCPUs (AMD EPYC), summing to 20 min.", "r²SCAN+U+rVV10 single point with band energies, 5 runs (spin-polarised): from 19 s (56 atoms, 4 k-points, bands at 1 k-point) to 12 min (168 atoms, 4 k-points, bands at 10 k-points, cell with vacuum) on 16 vCPUs (AMD EPYC), summing to 25 min.", "HSE06 single point with band energies (56 atoms, 4 k-points, bands at 3 k-points, spin-polarised): 2.5 min on 32 vCPUs (AMD EPYC).", "PBEsol+U single point (56 atoms, 2 k-points, spin-polarised): 30 s on 4 vCPUs (AMD EPYC).", "HSE06 single point (56 atoms, 4 k-points, spin-polarised): 10 min on 32 vCPUs (AMD EPYC).", "HSE06 single point, 3 runs (spin-polarised, cell with vacuum): from 1.9 min (56 atoms, 2 k-points) to 6.2 min (112 atoms, 1 k-point) on 16 vCPUs (AMD EPYC), summing to 12 min.", "Together these used 33 vCPU-hours.", "These runs were for 3 cuts of its faces together."]}}